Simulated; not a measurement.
{"material": "amorphous Al₀.₉Mg₀.₁O₁.₂₄N₀.₁₄ on GaN", "family": "amorphous insulators on GaN and silicon carbide", "design": {"channel": "GaN", "host": "Al", "guest": "Mg", "share": 0.1, "nitrogen": 0.1}, "what": "one cell of amorphous Al₀.₉Mg₀.₁O₁.₂₄N₀.₁₄", "formula": "Al47Mg5N7O65", "method": "Quenched from the melt with the learned potential PET-MAD, which also gave the vibrations, and relaxed with its cell in r²SCAN (our DFT code). The gap with vibrations is from one snapshot, so its difference from the gap at rest is noisy. A gap is at Γ. It passes over one filled level for every 20 anions, and up to as many empty ones that are spread over fewer than ten atoms. The optical permittivity is from r²SCAN in VASP.", "check_against_measurements": {"summary": "Barriers for holes were compared with 18 photoemission values from three groups, mostly of simple oxides on GaN. A change of insulator within one group's values was 0.63 eV off, against 1.03 eV for predicting no change, but among the metal oxides alone it was hardly better than predicting no change. Barriers for electrons failed the same check (1.6 eV off, no better than no change), and oxynitrides, the interface's own dipole and the other properties are unchecked.", "properties": {"barrier for holes": {"bar": "missed, with an error in a change of 0.63 eV, where 0.5 was allowed and predicting no change gives 1.03", "least_change_taken_as_resolved": "0.65 eV"}}, "failed": {"barrier for electrons": "an error in a change of 1.63 eV, against a bar of 0.50 and 1.60 for predicting no change"}}, "known_limit": "Against 12 measured cases on GaN and SiC, ten of this method's conduction edges were within about 0.8 eV, as often high as low. MgO's was about 3 eV too low, and that of an oxide of Al and Ti 1.5 eV too high. So a change in the barrier for electrons between insulators was no better than predicting none.", "caveats": ["By our own rule, a cell is partly crystallised if its cations' strongest Bragg peak is over half a perfect crystal's. Glassy ones have 0.15 to 0.4 of it, and some lie between.", "The hybrid's gaps of these glasses can miss those of real films by about 2 eV either way. Silica's is 9.9 eV against a measured 8.9 (Afanas'ev and Stesmans, 2000), and MgO's barriers on GaN are 2.3 eV for holes and 0.1 for electrons, against a measured 1.2 and 2.8 (Supardan and colleagues, 2019)."], "quench_ps": 13.8, "partly_crystallised": false, "gap_ev": {"r2scan": 4.173, "hse06": 5.149, "dielectric_dependent_pbe0": 6.839, "dielectric_dependent_pbe0_with_vibrations": 6.518}, "cations": {"Al": {"anions_around": 4.298, "median_bond_angstrom": 1.801}, "Mg": {"anions_around": 4.4, "median_bond_angstrom": 2.026}}, "largest_force_left_ev_angstrom": 0.057, "structure_from_learned_potential": {"lattice_angstrom": [[11.192, 0.0, 0.0], [0.0, 11.192, 0.0], [0.0, 0.0, 11.192]], "sites_fractional": [["Al", 0.2639, 0.0097, 0.2244], ["Al", 0.3623, 0.6338, 0.3915], ["O", 0.5225, 0.602, 0.0649], ["Al", 0.9346, 0.9138, 0.4722], ["N", 0.5377, 0.3362, 0.4881], ["O", 0.7901, 0.2064, 0.9498], ["O", 0.7213, 0.2081, 0.3621], ["Al", 0.5961, 0.8484, 0.0323], ["Al", 0.3305, 0.9375, 0.01], ["O", 0.6285, 0.8205, 0.1821], ["Al", 0.4743, 0.4483, 0.5962], ["O", 0.1133, 0.7347, 0.2491], ["Al", 0.7327, 0.2084, 0.7893], ["O", 0.0856, 0.2315, 0.9804], ["N", 0.4964, 0.0555, 0.6898], ["O", 0.4514, 0.5812, 0.5143], ["Al", 0.5181, 0.2059, 0.6058], ["Al", 0.534, 0.9009, 0.6529], ["O", 0.3668, 0.0175, 0.8762], ["Al", 0.6241, 0.499, 0.1027], ["O", 0.953, 0.0184, 0.5916], ["O", 0.4381, 0.8221, 0.0275], ["O", 0.6803, 0.8586, 0.6954], ["O", 0.7882, 0.056, 0.7787], ["Al", 0.1635, 0.4656, 0.5174], ["Al", 0.0854, 0.6998, 0.4016], ["O", 0.1403, 0.513, 0.8989], ["O", 0.2405, 0.1889, 0.7753], ["Al", 0.4827, 0.1286, 0.2179], ["O", 0.6791, 0.2187, 0.6314], ["O", 0.9661, 0.612, 0.4476], ["Al", 0.0315, 0.8821, 0.9406], ["Al", 0.9697, 0.3504, 0.3759], ["Mg", 0.3747, 0.6927, 0.6162], ["O", 0.9685, 0.9904, 0.3216], ["Al", 0.8775, 0.729, 0.717], ["O", 0.5484, 0.0263, 0.3183], ["O", 0.0656, 0.4595, 0.6471], ["Al", 0.4188, 0.6924, 0.1222], ["Al", 0.1762, 0.7534, 0.0852], ["O", 0.1986, 0.3942, 0.1301], ["O", 0.2, 0.8497, 0.9341], ["O", 0.2942, 0.9938, 0.3763], ["Al", 0.7249, 0.3028, 0.5025], ["O", 0.7727, 0.0385, 0.1822], ["Al", 0.8198, 0.5608, 0.4369], ["O", 0.9742, 0.9631, 0.059], ["Al", 0.9396, 0.3559, 0.671], ["O", 0.2913, 0.4316, 0.6069], ["O", 0.8423, 0.4393, 0.3306], ["N", 0.0248, 0.7235, 0.0215], ["O", 0.0842, 0.8432, 0.4705], ["Mg", 0.5995, 0.6891, 0.7942], ["Al", 0.9996, 0.5867, 0.9388], ["O", 0.34, 0.181, 0.5748], ["Al", 0.3293, 0.0662, 0.7071], ["O", 0.7263, 0.6881, 0.4029], ["O", 0.8688, 0.7972, 0.5725], ["O", 0.6797, 0.7771, 0.9205], ["Al", 0.7256, 0.7213, 0.2447], ["Al", 0.1097, 0.2592, 0.1265], ["Al", 0.4673, 0.3741, 0.3397], ["O", 0.5638, 0.5017, 0.7331], ["Al", 0.1267, 0.5689, 0.7493], ["O", 0.3823, 0.0506, 0.1262], ["Al", 0.7154, 0.8174, 0.5157], ["Al", 0.7085, 0.11, 0.0462], ["O", 0.4534, 0.7884, 0.7355], ["O", 0.5602, 0.8482, 0.5072], ["Mg", 0.4632, 0.8727, 0.3644], ["O", 0.8703, 0.7873, 0.2253], ["O", 0.2385, 0.8875, 0.1385], ["O", 0.6061, 0.1904, 0.1417], ["O", 0.3551, 0.4862, 0.3099], ["N", 0.1331, 0.3703, 0.3917], ["O", 0.5792, 0.2225, 0.861], ["O", 0.3281, 0.78, 0.4737], ["O", 0.1678, 0.1322, 0.2139], ["O", 0.7853, 0.3511, 0.1244], ["O", 0.2304, 0.671, 0.7062], ["Mg", 0.2711, 0.1897, 0.4137], ["Al", 0.6906, 0.2935, 0.2314], ["O", 0.2522, 0.9445, 0.6464], ["Al", 0.7955, 0.3672, 0.9542], ["Al", 0.7277, 0.9116, 0.8417], ["Al", 0.8699, 0.4756, 0.1668], ["O", 0.75, 0.5855, 0.1654], ["O", 0.6428, 0.4282, 0.9591], ["O", 0.3993, 0.2363, 0.2965], ["Al", 0.1975, 0.4649, 0.2753], ["Al", 0.2617, 0.4802, 0.0015], ["O", 0.0533, 0.0155, 0.8354], ["O", 0.0167, 0.2188, 0.715], ["O", 0.3796, 0.4171, 0.9252], ["O", 0.2761, 0.6281, 0.0771], ["O", 0.1076, 0.1328, 0.4557], ["O", 0.7504, 0.4669, 0.547], ["O", 0.2018, 0.5945, 0.4255], ["O", 0.9864, 0.254, 0.242], ["O", 0.9882, 0.6381, 0.7849], ["Al", 0.897, 0.9409, 0.1867], ["Al", 0.3027, 0.2957, 0.6807], ["O", 0.4165, 0.7239, 0.2742], ["O", 0.7741, 0.942, 0.4272], ["Al", 0.0994, 0.1671, 0.8449], ["N", 0.8118, 0.3679, 0.7776], ["Al", 0.7227, 0.4867, 0.703], ["O", 0.8953, 0.8573, 0.8171], ["Al", 0.7031, 0.0477, 0.3299], ["Al", 0.2317, 0.9013, 0.4945], ["Al", 0.9833, 0.6897, 0.1747], ["Al", 0.0453, 0.1237, 0.3127], ["N", 0.9049, 0.2881, 0.5175], ["O", 0.011, 0.5357, 0.2015], ["O", 0.5841, 0.4105, 0.2362], ["O", 0.8989, 0.4841, 0.9975], ["O", 0.7556, 0.6353, 0.7258], ["Al", 0.9272, 0.9994, 0.744], ["N", 0.6277, 0.9966, 0.9566], ["Al", 0.5182, 0.0753, 0.8574], ["O", 0.4535, 0.3196, 0.7121], ["Al", 0.5175, 0.3795, 0.8604], ["Al", 0.0008, 0.1643, 0.5635], ["Mg", 0.2774, 0.8233, 0.7806]]}, "structure_after_r2scan": {"lattice_angstrom": [[11.572, 0.064, 0.155], [0.064, 11.238, 0.35], [0.155, 0.35, 10.849]], "sites_fractional": [["Al", 0.2626, 0.0085, 0.2275], ["Al", 0.3522, 0.6281, 0.4004], ["O", 0.5249, 0.6124, 0.0309], ["Al", 0.9374, 0.9091, 0.4787], ["N", 0.5522, 0.3394, 0.4787], ["O", 0.7795, 0.2077, 0.9534], ["O", 0.719, 0.2063, 0.3582], ["Al", 0.5929, 0.8536, 0.0386], ["Al", 0.3359, 0.9408, 0.0157], ["O", 0.6196, 0.8201, 0.1962], ["Al", 0.5108, 0.4482, 0.5923], ["O", 0.1191, 0.7225, 0.2466], ["Al", 0.7315, 0.2108, 0.7891], ["O", 0.0788, 0.2382, 0.9679], ["N", 0.4967, 0.0545, 0.6827], ["O", 0.4374, 0.5667, 0.5242], ["Al", 0.5194, 0.2089, 0.6021], ["Al", 0.5358, 0.8959, 0.6539], ["O", 0.3748, 0.0271, 0.8801], ["Al", 0.6194, 0.5073, 0.0911], ["O", 0.9519, 0.0166, 0.5912], ["O", 0.4418, 0.8265, 0.0316], ["O", 0.682, 0.8711, 0.6918], ["O", 0.792, 0.0614, 0.7824], ["Al", 0.1418, 0.4664, 0.5232], ["Al", 0.0921, 0.7029, 0.4058], ["O", 0.1389, 0.5077, 0.9066], ["O", 0.2392, 0.1816, 0.7752], ["Al", 0.4794, 0.1239, 0.2252], ["O", 0.6748, 0.2209, 0.6325], ["O", 0.9629, 0.6293, 0.4097], ["Al", 0.0464, 0.8904, 0.9497], ["Al", 0.9676, 0.3521, 0.3644], ["Mg", 0.3804, 0.685, 0.6287], ["O", 0.9694, 0.987, 0.323], ["Al", 0.8803, 0.724, 0.7322], ["O", 0.5515, 0.0215, 0.3265], ["O", 0.0258, 0.481, 0.6342], ["Al", 0.4196, 0.6847, 0.1124], ["Al", 0.1831, 0.755, 0.0887], ["O", 0.2053, 0.3859, 0.1253], ["O", 0.212, 0.8641, 0.9411], ["O", 0.2828, 0.0024, 0.3842], ["Al", 0.7287, 0.3035, 0.4972], ["O", 0.7703, 0.0343, 0.1823], ["Al", 0.8269, 0.5665, 0.4308], ["O", 0.9885, 0.9724, 0.0659], ["Al", 0.9315, 0.3568, 0.6634], ["O", 0.2287, 0.4333, 0.6537], ["O", 0.8487, 0.4501, 0.3232], ["N", 0.039, 0.7343, 0.0182], ["O", 0.0914, 0.841, 0.4773], ["Mg", 0.5954, 0.6738, 0.8376], ["Al", 0.0061, 0.5868, 0.9561], ["O", 0.3443, 0.1953, 0.574], ["Al", 0.3332, 0.0659, 0.7084], ["O", 0.7301, 0.6901, 0.4039], ["O", 0.8714, 0.7878, 0.5764], ["O", 0.6809, 0.782, 0.9328], ["Al", 0.7285, 0.7228, 0.2411], ["Al", 0.1086, 0.2602, 0.1148], ["Al", 0.4676, 0.3698, 0.3383], ["O", 0.5765, 0.4958, 0.7312], ["Al", 0.1284, 0.5595, 0.7455], ["O", 0.3851, 0.0495, 0.1332], ["Al", 0.7202, 0.8159, 0.527], ["Al", 0.7002, 0.1058, 0.0473], ["O", 0.4581, 0.781, 0.7462], ["O", 0.5671, 0.8321, 0.5108], ["Mg", 0.497, 0.8437, 0.3483], ["O", 0.8673, 0.7888, 0.2107], ["O", 0.2485, 0.8818, 0.1517], ["O", 0.5998, 0.187, 0.1413], ["O", 0.3519, 0.4772, 0.3205], ["N", 0.1215, 0.3811, 0.3916], ["O", 0.5749, 0.2254, 0.8551], ["O", 0.3367, 0.7771, 0.4725], ["O", 0.1665, 0.1289, 0.2018], ["O", 0.7824, 0.3534, 0.1247], ["O", 0.2336, 0.6699, 0.719], ["Mg", 0.2691, 0.1768, 0.4197], ["Al", 0.6785, 0.2905, 0.2222], ["O", 0.2628, 0.9432, 0.6505], ["Al", 0.7928, 0.3679, 0.95], ["Al", 0.7281, 0.9128, 0.8398], ["Al", 0.856, 0.4846, 0.1519], ["O", 0.7341, 0.5899, 0.1589], ["O", 0.6407, 0.4281, 0.9548], ["O", 0.3995, 0.2349, 0.3014], ["Al", 0.216, 0.4379, 0.273], ["Al", 0.2648, 0.4831, 0.9941], ["O", 0.0513, 0.0144, 0.8308], ["O", 0.0181, 0.2234, 0.706], ["O", 0.3859, 0.4221, 0.9261], ["O", 0.282, 0.6269, 0.0707], ["O", 0.1025, 0.1396, 0.4506], ["O", 0.7521, 0.4729, 0.5456], ["O", 0.201, 0.6003, 0.4523], ["O", 0.9925, 0.2553, 0.2361], ["O", 0.9972, 0.6412, 0.7914], ["Al", 0.8974, 0.9449, 0.1877], ["Al", 0.2999, 0.3016, 0.6856], ["O", 0.4223, 0.7002, 0.2705], ["O", 0.7771, 0.9417, 0.4321], ["Al", 0.097, 0.1658, 0.8368], ["N", 0.8092, 0.3636, 0.7736], ["Al", 0.7312, 0.4935, 0.7067], ["O", 0.8851, 0.8566, 0.8191], ["Al", 0.7015, 0.047, 0.3354], ["Al", 0.2379, 0.8928, 0.501], ["Al", 0.9873, 0.6932, 0.1778], ["Al", 0.0467, 0.1187, 0.3068], ["N", 0.8974, 0.2867, 0.5108], ["O", 0.9957, 0.5411, 0.1553], ["O", 0.5744, 0.4093, 0.2217], ["O", 0.8818, 0.4934, 0.9786], ["O", 0.7546, 0.6378, 0.7438], ["Al", 0.9242, 0.9976, 0.7493], ["N", 0.6258, 0.9992, 0.9561], ["Al", 0.5198, 0.0778, 0.8537], ["O", 0.4472, 0.3326, 0.7025], ["Al", 0.5187, 0.3795, 0.8583], ["Al", 0.9948, 0.1647, 0.5594], ["Mg", 0.2815, 0.8148, 0.7883]]}, "run_times": ["r²SCAN and HSE06 on the channel's crystal in our DFT code (4 atoms): 11 s on 16 vCPUs (Intel Xeon).", "melt, quench and vibrations of the glass with PET-MAD, 6 runs (124 atoms): 2,934 to 4,886 s each on 4 vCPUs (AMD EPYC).", "r²SCAN relaxation of the glass in our DFT code, 6 runs (124 atoms): 130 to 419 s each on 16 vCPUs (Intel Xeon).", "levels of the glass in our DFT code, once with HSE06 and twice with dielectric-dependent PBE0, 6 runs (124 atoms): 230 to 488 s each on 16 vCPUs (Intel Xeon).", "melt and quench of the insulator on the channel with PET-MAD, 10 runs (312 atoms): 1,017 to 2,799 s each on 16 vCPUs (AMD EPYC, Intel Xeon).", "r²SCAN relaxation of the stack in our DFT code, 10 runs (402 atoms): 338 to 903 s each on 16 vCPUs (Intel Xeon)."]}